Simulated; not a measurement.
{"formula": "Pb2PtBr8", "space_group": "C2/m", "property": "spin–orbit splittings at the band edges", "method": {"name": "r²SCAN with spin–orbit coupling", "program": "dft", "known_error": "In our tests on 11 semiconductors with no atom heavier than tellurium, r²SCAN's split-off energies were typically 5% under the measured ones (in Carrier and Wei, arXiv:cond-mat/0403409), while its gaps are usually too narrow, and its spin splittings have had only one test against measurement (Sakano et al., arXiv:1205.3005)."}, "notes": ["The bands, and so the gap, were made self-consistent with spin–orbit coupling, with no atom moved.", "The crystal has an inversion, which with time reversal keeps every level twofold, so no band's spins are split.", "Coordinates of k are in the reciprocal axes of the conventional cell.", "The remaining notes are on the crystal's structure and ground state.", "In our tests on compounds of Rh, Ir, Pd, Pt or Au with oxygen or a halogen, the gap in r²SCAN+rVV10 was typically 30 to 50% narrower than HSE06's, which may itself be too wide."], "structure": {"cell": {"a": 13.951, "b": 6.776, "c": 7.485, "beta": 92.82}, "sites": [["Pb", "4i", 0.1368, 0, 0.545], ["Pt", "2a", 0, 0, 0], ["Br", "4i", 0.1749, 0, 0.9432], ["Br", "4i", 0.322, 0, 0.4197], ["Br", "8j", 0.0338, 0.2513, 0.2346]], "relaxed_in": "r²SCAN+rVV10", "starting_structure": "a calculated one from the Alexandria database"}, "values": {"r²SCAN_gap_without_the_coupling_eV": 1.37, "r²SCAN_gap_with_the_coupling_eV": 1.32, "valence_top_at": "near k = (0.04, 0.44, 0)", "conduction_bottom_at": "zone-boundary point k = (0.5, 0.5, −0.5)", "valence_spin_splitting_meV": 0, "valence_spin_splitting_coefficient_α_eV_Å": 0, "conduction_spin_splitting_meV": 0, "conduction_spin_splitting_coefficient_α_eV_Å": 0}, "ground_state": {"method": "r²SCAN+rVV10", "program": "dft", "energy_above_hull_meV_per_atom": 65, "magnetic_order": "none"}, "notes_on_the_results": {"notes": ["Without the coupling, neither edge is a threefold level that lies clear of the other bands, so no split-off energy is given."]}, "run_times": {"this_property": ["r²SCAN single point, 2 runs (11 atoms): 13 s (36 k-points) and 25 s (120 k-points) on 4 vCPUs (Intel Xeon).", "r²SCAN single point with band energies (11 atoms, 36 k-points, bands at 66 k-points): 11 s on 16 vCPUs (Intel Xeon).", "r²SCAN single point with band energies, 2 runs (11 atoms, 36 k-points): 16 s (bands at 15 k-points) and 21 s (bands at 30 k-points) on 4 vCPUs (Intel Xeon).", "r²SCAN+SOC single point with band energies (11 atoms, 36 k-points, with a search for the band edges over many further k-points): 20 s on 16 vCPUs (Intel Xeon).", "Together these used 13 vCPU-minutes."]}}